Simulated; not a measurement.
{"formula": "Ca4Bi6O13", "space_group": "Amm2", "property": "infrared spectrum", "method": {"name": "r²SCAN, from the harmonic vibrations at Γ and the Born charges", "program": "dft", "known_error": "In our tests of r²SCAN on 200 measured infrared and Raman lines of 41 crystals, half of the frequencies were within 1.6% and nine in ten within 7%, soft ones worst, but no intensity was compared with a measurement."}, "notes": ["By symmetry, the optical modes are 14A2, seen in Raman spectra alone; and 19A1 + 15B1 + 18B2, seen in both Raman and infrared spectra.", "Only a few kinds of bond are examined in naming a mode's motion, so it may also stretch others.", "The lines are at their harmonic, transverse frequencies. Stability away from Γ wasn't calculated. Intensities are areas, averaged over directions and for a mole of the formula as it's written. A relative one has the largest as 100, and is null where symmetry forbids the line. Brackets give the direction of the field that is absorbed. Only the main shares of the kinetic energy are given.", "r²SCAN can greatly overstate the polar distortion of a salt of Pb or Bi, and the frequencies and the static permittivity may then be well off.", "The values leave out spin–orbit coupling.", "The remaining notes are on the crystal's structure and ground state.", "With spin–orbit coupling a gap in r²SCAN is usually too narrow, so it needn't be nearer the real one than the gap without."], "caution": "Some of these results are doubtful; see the notes after them.", "structure": {"cell": {"a": 7.229, "b": 17.473, "c": 5.935}, "sites": [["Ca", "8f", 0.2469, 0.2147, 0], ["Bi", "4c", 0.2723, 0, 0.0707], ["Bi", "4d", 0, 0.1118, 0.5495], ["Bi", "4e", 0.5, 0.1136, 0.558], ["O", "2a", 0, 0, 0.168], ["O", "4d", 0, 0.217, 0.7156], ["O", "4e", 0.5, 0.2203, 0.706], ["O", "8f", 0.2433, 0.1536, 0.3559], ["O", "8f", 0.267, 0.0895, 0.8401]], "relaxed_in": "r²SCAN", "starting_structure": "a calculated one from the Materials Project"}, "values": {"infrared_active_lines": 52, "strongest_line_cm-1": 354, "its_intensity_km_per_mol": 2275, "total_intensity_km_per_mol": 19551, "highest_polar_longitudinal_frequency_cm-1": 714, "lines": [{"frequency_cm-1": 44, "symmetry": "A2", "relative_intensity": null, "raman_active": true, "kinetic_energy": "Bi 97%"}, {"frequency_cm-1": 47, "symmetry": "B1 (∥ a)", "relative_intensity": 14, "raman_active": true, "kinetic_energy": "Bi 95%"}, {"frequency_cm-1": 55, "symmetry": "B2 (∥ b)", "relative_intensity": 5, "raman_active": true, "kinetic_energy": "Bi 63%, O 37%"}, {"frequency_cm-1": 59, "symmetry": "B1 (∥ a)", "relative_intensity": 13, "raman_active": true, "kinetic_energy": "Bi 79%, O 18%"}, {"frequency_cm-1": 61, "symmetry": "A2", "relative_intensity": null, "raman_active": true, "kinetic_energy": "Bi 88%"}, {"frequency_cm-1": 66, "symmetry": "A1 (∥ c)", "relative_intensity": 0, "raman_active": true, "kinetic_energy": "Bi 88%"}, {"frequency_cm-1": 75, "symmetry": "B2 (∥ b)", "relative_intensity": 0, "raman_active": true, "kinetic_energy": "Bi 87%"}, {"frequency_cm-1": 85, "symmetry": "A1 (∥ c)", "relative_intensity": 0, "raman_active": true, "kinetic_energy": "Bi 70%, O 27%"}, {"frequency_cm-1": 94, "symmetry": "B2 (∥ b)", "relative_intensity": 3, "raman_active": true, "kinetic_energy": "Bi 58%, O 41%"}, {"frequency_cm-1": 97, "symmetry": "A1 (∥ c)", "relative_intensity": 0, "raman_active": true, "kinetic_energy": "Bi 87%"}, {"frequency_cm-1": 100, "symmetry": "B2 (∥ b)", "relative_intensity": 3, "raman_active": true, "kinetic_energy": "Bi 71%, O 28%"}, {"frequency_cm-1": 109, "symmetry": "A2", "relative_intensity": null, "raman_active": true, "kinetic_energy": "Bi 78%"}, {"frequency_cm-1": 111, "symmetry": "A1 (∥ c)", "relative_intensity": 4, "raman_active": true, "kinetic_energy": "Bi 81%"}, {"frequency_cm-1": 113, "symmetry": "A1 (∥ c)", "relative_intensity": 0, "raman_active": true, "kinetic_energy": "Bi 59%, O 39%"}, {"frequency_cm-1": 113, "symmetry": "B2 (∥ b)", "relative_intensity": 0, "raman_active": true, "kinetic_energy": "Bi 95%"}, {"frequency_cm-1": 120, "symmetry": "B1 (∥ a)", "relative_intensity": 16, "raman_active": true, "kinetic_energy": "Ca 56%, Bi 28%, O 16%"}, {"frequency_cm-1": 126, "symmetry": "A2", "relative_intensity": null, "raman_active": true, "kinetic_energy": "Ca 96%"}, {"frequency_cm-1": 140, "symmetry": "B1 (∥ a)", "relative_intensity": 2, "raman_active": true, "kinetic_energy": "Bi 60%, Ca 27%"}, {"frequency_cm-1": 156, "symmetry": "B1 (∥ a)", "relative_intensity": 4, "raman_active": true, "kinetic_energy": "Ca 53%, Bi 38%"}, {"frequency_cm-1": 168, "symmetry": "A2", "relative_intensity": null, "raman_active": true, "kinetic_energy": "O 87%"}, {"frequency_cm-1": 173, "symmetry": "A1 (∥ c)", "relative_intensity": 0, "raman_active": true, "kinetic_energy": "Ca 56%, Bi 29%, O 16%"}, {"frequency_cm-1": 195, "symmetry": "B1 (∥ a)", "relative_intensity": 95, "raman_active": true, "kinetic_energy": "O 50%, Ca 45%"}, {"frequency_cm-1": 195, "symmetry": "B2 (∥ b)", "relative_intensity": 6, "raman_active": true, "kinetic_energy": "O 94%"}, {"frequency_cm-1": 204, "symmetry": "A1 (∥ c)", "relative_intensity": 5, "raman_active": true, "kinetic_energy": "Bi 50%, O 41%"}, {"frequency_cm-1": 205, "symmetry": "B2 (∥ b)", "relative_intensity": 0, "raman_active": true, "kinetic_energy": "Ca 96%"}, {"frequency_cm-1": 206, "symmetry": "B1 (∥ a)", "relative_intensity": 46, "raman_active": true, "kinetic_energy": "O 73%, Ca 27%"}, {"frequency_cm-1": 208, "symmetry": "A2", "relative_intensity": null, "raman_active": true, "kinetic_energy": "O 71%, Ca 18%"}, {"frequency_cm-1": 214, "symmetry": "A1 (∥ c)", "relative_intensity": 10, "raman_active": true, "kinetic_energy": "O 45%, Ca 44%"}, {"frequency_cm-1": 218, "symmetry": "B1 (∥ a)", "relative_intensity": 11, "raman_active": true, "kinetic_energy": "Ca 64%, O 34%"}, {"frequency_cm-1": 235, "symmetry": "B2 (∥ b)", "relative_intensity": 0, "raman_active": true, "kinetic_energy": "O 60%, Ca 27%"}, {"frequency_cm-1": 236, "symmetry": "A1 (∥ c)", "relative_intensity": 24, "raman_active": true, "kinetic_energy": "Ca 58%, O 40%"}, {"frequency_cm-1": 243, "symmetry": "B2 (∥ b)", "relative_intensity": 4, "raman_active": true, "kinetic_energy": "O 75%, Ca 18%"}, {"frequency_cm-1": 248, "symmetry": "A1 (∥ c)", "relative_intensity": 5, "raman_active": true, "kinetic_energy": "Ca 72%, O 19%"}, {"frequency_cm-1": 249, "symmetry": "A2", "relative_intensity": null, "raman_active": true, "kinetic_energy": "Ca 66%, O 29%"}, {"frequency_cm-1": 273, "symmetry": "A2", "relative_intensity": null, "raman_active": true, "kinetic_energy": "Ca 56%, O 44%"}, {"frequency_cm-1": 274, "symmetry": "B2 (∥ b)", "relative_intensity": 16, "raman_active": true, "kinetic_energy": "O 56%, Ca 39%"}, {"frequency_cm-1": 274, "symmetry": "A1 (∥ c)", "relative_intensity": 19, "raman_active": true, "kinetic_energy": "O 77%"}, {"frequency_cm-1": 282, "symmetry": "A2", "relative_intensity": null, "raman_active": true, "kinetic_energy": "O 70%, Ca 28%"}, {"frequency_cm-1": 294, "symmetry": "B1 (∥ a)", "relative_intensity": 46, "raman_active": true, "kinetic_energy": "O 92%"}, {"frequency_cm-1": 295, "symmetry": "A1 (∥ c)", "relative_intensity": 12, "raman_active": true, "kinetic_energy": "O 95%"}, {"frequency_cm-1": 304, "symmetry": "A1 (∥ c)", "relative_intensity": 30, "raman_active": true, "kinetic_energy": "O 91%"}, {"frequency_cm-1": 305, "symmetry": "B2 (∥ b)", "relative_intensity": 5, "raman_active": true, "kinetic_energy": "Ca 90%"}, {"frequency_cm-1": 306, "symmetry": "A2", "relative_intensity": null, "raman_active": true, "kinetic_energy": "O 98%"}, {"frequency_cm-1": 315, "symmetry": "A2", "relative_intensity": null, "raman_active": true, "kinetic_energy": "O 89%"}, {"frequency_cm-1": 320, "symmetry": "B1 (∥ a)", "relative_intensity": 0, "raman_active": true, "kinetic_energy": "O 94%"}, {"frequency_cm-1": 333, "symmetry": "B2 (∥ b)", "relative_intensity": 4, "raman_active": true, "kinetic_energy": "O 94%"}, {"frequency_cm-1": 333, "symmetry": "A1 (∥ c)", "relative_intensity": 41, "raman_active": true, "kinetic_energy": "O 94%"}, {"frequency_cm-1": 347, "symmetry": "A2", "relative_intensity": null, "raman_active": true, "kinetic_energy": "O 98%", "motion": "stretches Bi–O"}, {"frequency_cm-1": 347, "symmetry": "B1 (∥ a)", "relative_intensity": 7, "raman_active": true, "kinetic_energy": "O 99%", "motion": "stretches Bi–O"}, {"frequency_cm-1": 354, "symmetry": "B2 (∥ b)", "relative_intensity": 100, "raman_active": true, "kinetic_energy": "O 93%"}, {"frequency_cm-1": 374, "symmetry": "B1 (∥ a)", "relative_intensity": 11, "raman_active": true, "kinetic_energy": "O 98%"}, {"frequency_cm-1": 396, "symmetry": "B2 (∥ b)", "relative_intensity": 13, "raman_active": true, "kinetic_energy": "O 98%", "motion": "stretches Bi–O"}, {"frequency_cm-1": 398, "symmetry": "A2", "relative_intensity": null, "raman_active": true, "kinetic_energy": "O 99%", "motion": "stretches Bi–O"}, {"frequency_cm-1": 425, "symmetry": "A1 (∥ c)", "relative_intensity": 36, "raman_active": true, "kinetic_energy": "O 96%", "motion": "stretches Bi–O"}, {"frequency_cm-1": 441, "symmetry": "B2 (∥ b)", "relative_intensity": 24, "raman_active": true, "kinetic_energy": "O 98%", "motion": "stretches Bi–O"}, {"frequency_cm-1": 442, "symmetry": "B1 (∥ a)", "relative_intensity": 0, "raman_active": true, "kinetic_energy": "O 96%", "motion": "stretches Bi–O"}, {"frequency_cm-1": 462, "symmetry": "A1 (∥ c)", "relative_intensity": 11, "raman_active": true, "kinetic_energy": "O 93%", "motion": "stretches Bi–O"}, {"frequency_cm-1": 508, "symmetry": "A2", "relative_intensity": null, "raman_active": true, "kinetic_energy": "O 94%", "motion": "stretches Bi–O"}, {"frequency_cm-1": 529, "symmetry": "B2 (∥ b)", "relative_intensity": 68, "raman_active": true, "kinetic_energy": "O 95%", "motion": "stretches Bi–O"}, {"frequency_cm-1": 540, "symmetry": "B1 (∥ a)", "relative_intensity": 16, "raman_active": true, "kinetic_energy": "O 95%", "motion": "stretches Bi–O"}, {"frequency_cm-1": 549, "symmetry": "A1 (∥ c)", "relative_intensity": 0, "raman_active": true, "kinetic_energy": "O 94%", "motion": "stretches Bi–O"}, {"frequency_cm-1": 556, "symmetry": "B2 (∥ b)", "relative_intensity": 0, "raman_active": true, "kinetic_energy": "O 96%", "motion": "stretches Bi–O"}, {"frequency_cm-1": 583, "symmetry": "A1 (∥ c)", "relative_intensity": 33, "raman_active": true, "kinetic_energy": "O 95%", "motion": "stretches Bi–O"}, {"frequency_cm-1": 588, "symmetry": "A1 (∥ c)", "relative_intensity": 14, "raman_active": true, "kinetic_energy": "O 95%", "motion": "stretches Bi–O"}, {"frequency_cm-1": 588, "symmetry": "B2 (∥ b)", "relative_intensity": 7, "raman_active": true, "kinetic_energy": "O 94%", "motion": "stretches Bi–O"}, {"frequency_cm-1": 669, "symmetry": "B1 (∥ a)", "relative_intensity": 74, "raman_active": true, "kinetic_energy": "O 96%", "motion": "stretches Bi–O"}]}, "ground_state": {"method": "r²SCAN", "program": "dft", "energy_above_hull_meV_per_atom": 4, "magnetic_order": "none"}, "notes_on_the_results": {"notes": ["The second strongest line, at 195 cm⁻¹, is 95% as strong as the strongest, so a small error could make them change places.", "The Born charges, as means over directions and each element's atoms, are 2.51 for Ca, 3.67 for Bi and −2.47 for O. A line's dipole needn't follow from the mean Born charges, since their principal values run from 2.09 to 3.04 for Ca, from 2.51 to 5.48 for Bi and from −5.62 to −1.25 for O.", "The remaining notes are on the crystal's structure and ground state.", "The crystal's relaxation began in space group Pm with 23 atoms in the primitive cell, and ended within 0.03 Å of the higher symmetry of space group Amm2.", "Without spin–orbit coupling, a wide gap in r²SCAN of an oxide of Bi is typically within about 10% of the measured edge of absorption."]}, "run_times": {"this_property": ["r²SCAN DFPT Γ-point phonons, permittivity and Born charges with their ground state (23 atoms, 54 k-points, further k-points of its own for the field's response): 3.6 min on 16 vCPUs (AMD EPYC)."]}}